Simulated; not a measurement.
{"formula": "Cs2TiP2", "space_group": "Ibam", "property": "effective masses", "method": {"name": "r²SCAN+rVV10 without spin–orbit coupling or phonons, as the bare bands' conductivity masses, averaged over each edge's carriers at 300 K", "program": "The DFT code and BoltzTraP2 26.3.1", "known_error": "In our tests against HSE06 with spin–orbit coupling, r²SCAN's mean masses were 8% off for the electrons of 12 semiconductors and 13% off for the holes of nine, which were mostly too light."}, "notes": ["A carrier's mass is the harmonic mean over directions.", "The distance to the next band is the least at one k-point, among the states within 0.1 eV of the edge.", "Coordinates of k are in the reciprocal axes of the conventional cell."], "caution": "The crystal's structure or ground state is in some doubt; see the notes after the results.", "structure": {"cell": {"a": 7.578, "b": 14.076, "c": 6.449}, "sites": [["Cs", "8j", 0.1449, 0.3451, 0], ["Ti", "4a", 0, 0, 0.25], ["P", "8j", 0.1645, 0.0892, 0]], "relaxed_in": "r²SCAN+rVV10", "starting_structure": "a calculated one from the Alexandria database"}, "values": {"electron_mass_mₑ": 1.1, "electron_masses_by_direction_mₑ": {"along c": 0.5, "along a": 2.1, "along b": 3.6}, "electron_density_of_states_mass_mₑ": 1.9, "effective_density_of_conduction_states_at_300_K_per_cm3": 6.8e+19, "conduction_bottom_at": "zone-boundary point k = (0, 1, 0)", "distance_to_the_next_conduction_band_eV": 0.0, "hole_mass_mₑ": 0.39, "hole_masses_by_direction_mₑ": {"along c": 0.16, "along b": 0.99, "along a": 2.6}, "hole_density_of_states_mass_mₑ": 0.68, "effective_density_of_valence_states_at_300_K_per_cm3": 1.4e+19, "valence_top_at": "zone-boundary point k = (0, 1, 0)", "distance_to_the_next_valence_band_eV": 0.79}, "ground_state": {"method": "r²SCAN+rVV10", "program": "dft", "energy_above_hull_meV_per_atom": 0, "magnetic_order": "none"}, "notes_on_the_results": {"notes": ["The remaining notes are on the crystal's structure and ground state.", "At its size, the gap in r²SCAN+rVV10 is typically 20 to 40% too narrow, by our tests, and can be under half the real one."]}, "run_times": {"this_property": ["r²SCAN+rVV10 single point with band energies, 6 runs (10 atoms, 75 k-points): from 9 s (bands at 32 k-points) to 27 s (bands at 163 k-points) on 16 vCPUs, summing to 1.7 min.", "BoltzTraP2, band interpolation and Boltzmann transport (10 atoms, 4 bands, 673 irreducible k-points): 15 s on 4 vCPUs (AMD EPYC).", "Together these used 28 vCPU-minutes."]}}